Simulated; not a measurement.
{"formula": "Sr4PaNp3N8", "space_group": "R-3m", "property": "Bader charges", "method": {"name": "r²SCAN, with Bader's analysis of the density", "program": "our DFT code", "known_error": "In our tests on over 100 crystals, our DFT code's and VASP's mean charges of an element differed by 0.01 e in the median, and by about 0.3 e at most, in perchlorates, where our DFT code's match a calculation with all the electrons."}, "notes": ["A Bader charge is not an oxidation state: in a salt it's usually smaller, and in an alloy it also counts how the atoms share the space.", "Our own script averages the atoms' charges, and gives any maximum of the density on a bond between two like atoms of a non-metal or metalloid to those atoms.", "Electrons between the atoms, as in an electride, count as an atom's unless the density has a maximum there.", "The values leave out spin–orbit coupling.", "The remaining notes are on the crystal's structure and ground state.", "Few compounds of Pa have been made, so a missing competing phase is likelier than usual.", "A partly filled 5f shell has several states in r²SCAN, and a calculation can end in one that is up to 0.1 eV per atom above the lowest, with another gap and another ranking of the magnetic orders. In our tests, r²SCAN's volumes for metals with moments on uranium, plutonium or americium ran from 6% too small to 15% too large.", "The ground state's moments on neptunium are the spins alone, without the orbital moments that spin–orbit coupling brings. The real moments on neptunium, and their order, may be quite different, and in many such metals they vanish.", "DFT can miss strong correlation in the 5f bands of protactinium and neptunium, so the real states at the Fermi level may be quite different.", "r²SCAN can give a metal moments that are too large, or that the real one lacks, and can choose the wrong order."], "structure": {"cell": {"a": 7.174, "c": 18.037}, "sites": [["Sr", "3a", 0, 0, 0], ["Sr", "9e", 0.5, 0, 0], ["Pa", "3b", 0, 0, 0.5], ["Np", "9d", 0.5, 0, 0.5], ["N", "6c", 0, 0, 0.2327], ["N", "18h", 0.1619, 0.8381, 0.5686]], "relaxed_in": "r²SCAN", "starting_structure": "a calculated one from the Alexandria database"}, "values": {"mean_charges_e": {"Sr": 1.41, "Pa": 2.42, "Np": 1.99, "N": -1.76}, "mean_basin_volumes_Å3": {"Sr": 17.4, "Pa": 17.2, "Np": 18.1, "N": 15.8}}, "ground_state": {"method": "r²SCAN", "program": "our DFT code", "energy_above_hull_meV_per_atom": 5, "magnetic_order": "ferromagnetic"}, "notes_on_the_results": {"notes": ["The remaining notes are on the crystal's structure and ground state.", "Spin–orbit coupling takes the ground state's density of states at the Fermi level from 0.24 to 0.32 per eV per atom."]}, "run_times": {"this_property": ["Our DFT code, r²SCAN single point with Bader charges (16 atoms, 1,024 k-points, spin-polarised): 3.9 min on 16 vCPUs (Intel Xeon)."]}}